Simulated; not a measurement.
{"formula": "Ag5AuTe6", "space_group": "P-1", "property": "electric field gradients and quadrupole couplings", "method": {"name": "r²SCAN+rVV10", "program": "dft", "known_error": "These runs use's own PAW data, which differ from the ground state's."}, "notes": ["The gradients are for atoms at rest. Vzz is the tensor's principal value of largest size. A coupling is the size of eQVzz/h, for the isotope's tabulated quadrupole moment Q (Stone, IAEA, INDC(NDS)-0833, 2021). A site's number counts its element's sites in the structure's order.", "Spin–orbit coupling is left out, which can move the gradients at and beside Au and Te. In our tests it moved some heavy elements' by next to nothing, and Bi's in Bi₂Se₃ by over half."], "caution": "Some of these results are doubtful; see the notes after them.", "values": {"sites": {"Ag1": {"Vzz_1e21_V_per_m2": -11.5, "asymmetry": 0.18}, "Ag2": {"Vzz_1e21_V_per_m2": 7.94, "asymmetry": 0.95}, "Ag3": {"Vzz_1e21_V_per_m2": -9.63, "asymmetry": 0.62}, "Au": {"Vzz_1e21_V_per_m2": 23.7, "asymmetry": 0.47, "Vzz_axis": "at 90° to its shortest bond (to Te)", "isotope": "197Au", "quadrupole_coupling_size_MHz": 313, "highest_NQR_line_MHz": 162}, "Te1": {"Vzz_1e21_V_per_m2": 24.6, "asymmetry": 0.5}, "Te2": {"Vzz_1e21_V_per_m2": -22.5, "asymmetry": 0.62}, "Te3": {"Vzz_1e21_V_per_m2": 19.1, "asymmetry": 0.12}}}, "structure": {"cell": {"a": 7.56, "b": 6.881, "c": 7.021, "alpha": 70.91, "beta": 64.8, "gamma": 81.5}, "sites": [["Ag", "1a", 0, 0, 0], ["Ag", "2i", 0.3341, 0.4957, 0.8324], ["Ag", "2i", 0.3233, 0.0002, 0.3311], ["Au", "1g", 0, 0.5, 0.5], ["Te", "2i", 0.0651, 0.7419, 0.7005], ["Te", "2i", 0.2623, 0.2479, 0.6221], ["Te", "2i", 0.4013, 0.7566, 1.0328]], "relaxed_in": "r²SCAN+rVV10", "starting_structure": "a calculated one from the Alexandria database"}, "ground_state": {"method": "r²SCAN+rVV10", "program": "dft", "energy_above_hull_meV_per_atom": 45, "magnetic_order": "none"}, "notes_on_the_results": {"notes": ["By Löwdin's projections in the DFT code, Au's d orbitals hold 9.60 electrons, and dxy + dx²−y² − (dxz + dyz)/2 − dz² is −0.26, with z along the axis of Vzz. These counts move charge from anions to cations, so they compare only between sites with like neighbours, and to about 0.03 electron. A positive imbalance makes Vzz more positive, but uneven p orbitals, which aren't counted, often outweigh it.", "The gradient at Au is less sure than the known error says. Those of linear gold(I) were 11 to 38% too small, and those of square-planar gold(III) up to 1.9 mm/s off, most of all where the measured one is near zero.", "At Ag1, Ag2, Ag3, Te1, Te2 and Te3, a coarser mesh of k-points may change the gradient by up to a quarter, or by 0.04 × 10²¹ V/m² where it is small.", "Where the asymmetry is near 1, Vzz's sign and axis say little."]}, "run_times": {"this_property": ["r²SCAN+rVV10 single point with electric field gradients (12 atoms, 640 k-points): 58 s on 16 vCPUs (Intel Xeon).", "r²SCAN+rVV10 single point with electric field gradients on a coarser k-mesh as a check (12 atoms, 324 k-points): 54 s on 16 vCPUs (Intel Xeon).", "r²SCAN+rVV10 single point (12 atoms, 324 k-points): 27 s on 16 vCPUs (AMD EPYC).", "Together these used 37 vCPU-minutes."]}}